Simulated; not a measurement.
{"formula": "Ba2Cu2S3", "space_group": "C2/m", "property": "Seebeck coefficient against doping and temperature", "of": {"carriers": "electrons"}, "method": {"name": "Boltzmann equation at a constant relaxation time, on HSE06's bands with spin–orbit coupling, as our own script fitted them to its levels and r²SCAN's", "program": "The DFT code and BoltzTraP2 26.3.1", "known_error": "In our tests on 16 doped crystals with gaps under 1 eV in r²SCAN, it missed 66 measured coefficients by 20 μV/K in the median, and nine in ten by under 70."}, "notes": ["BoltzTraP2 interpolated the bands from 547 k-points that symmetry leaves distinct, and misses further points near the edges by about 1 meV.", "Each mass is that of one parabolic band with as many electrons and the same conductivity or Seebeck coefficient.", "The values without an axis are for grains of all orientations side by side. In so low a symmetry the axes are the conductivity's principal ones, which are found anew at each doping and temperature.", "While one sign of carrier conducts, the coefficient depends on how the relaxation time changes with energy, and not on its length. The second set of values has scattering in proportion to the density of states, which in doped crystals missed measurements by more, nearly always falling short, and sometimes had the wrong sign.", "The highest power factor is sought among the dopings of 10¹⁷ to 10²¹ per cm³ that give the coefficient the carriers' own sign, and leave the Fermi level within 0.5 eV of the gap.", "Doping only moves the Fermi level in the static crystal's bands, which is crude at 10²¹ per cm³. Phonon drag and polarons are left out, and whether the crystal can be so doped or so heated isn't calculated.", "The remaining notes are on the crystal's structure and ground state.", "r²SCAN+rVV10 puts Cu's and Ag's filled d levels too high, so such a compound's gap is typically 0.6 to 1.1 eV too narrow, and can close."], "values": {"net_doping_per_cm3": [1e+18, 1e+19, 1e+20, 1e+21], "seebeck_coefficient_microvolt_per_K": {"300 K": [-451, -257, -95, -23], "600 K": [-543, -347, -165, -50], "900 K": [-600, -402, -213, -75]}, "seebeck_coefficient_with_scattering_by_density_of_states_microvolt_per_K": {"300 K": [-403, -211, -60, -7], "600 K": [-490, -294, -116, -21], "900 K": [-543, -346, -160, -35]}, "seebeck_coefficient_by_axis_microvolt_per_K": {"best conducting": {"300 K": [-453, -258, -97, -24], "600 K": [-547, -351, -170, -50], "900 K": [-606, -408, -220, -74]}, "second": {"300 K": [-450, -256, -94, -23], "600 K": [-542, -345, -163, -50], "900 K": [-597, -400, -211, -75]}, "third": {"300 K": [-450, -256, -93, -21], "600 K": [-539, -343, -159, -49], "900 K": [-592, -395, -205, -76]}}, "conductivity_over_relaxation_time_1e18_per_ohm_m_s": {"300 K": [0.062, 0.62, 5.9, 47], "600 K": [0.059, 0.59, 5.7, 47], "900 K": [0.056, 0.56, 5.5, 46]}, "conductivity_over_relaxation_time_by_axis_1e18_per_ohm_m_s": {"best conducting": {"300 K": [0.076, 0.76, 7.3, 67], "600 K": [0.073, 0.73, 7.2, 66], "900 K": [0.071, 0.71, 7.0, 64]}, "second": {"300 K": [0.064, 0.63, 6.0, 45], "600 K": [0.06, 0.6, 5.7, 45], "900 K": [0.056, 0.56, 5.4, 45]}, "third": {"300 K": [0.047, 0.47, 4.4, 28], "600 K": [0.044, 0.44, 4.2, 29], "900 K": [0.041, 0.41, 3.9, 29]}}, "undoped_seebeck_coefficient_microvolt_per_K": {"900 K": -487}, "undoped_seebeck_coefficient_with_scattering_by_density_of_states_microvolt_per_K": {"900 K": -804}, "undoped_seebeck_coefficient_by_axis_microvolt_per_K": {"best conducting": {"900 K": -167}, "second": {"900 K": -927}, "third": {"900 K": -437}}, "undoped_conductivity_over_relaxation_time_1e18_per_ohm_m_s": {"900 K": 0.00097}, "undoped_conductivity_over_relaxation_time_by_axis_1e18_per_ohm_m_s": {"best conducting": {"900 K": 0.0012}, "second": {"900 K": 0.00097}, "third": {"900 K": 0.00074}}, "undoped_carriers_of_each_sign_per_cm3": {"900 K": 1.3e+16}, "fermi_level_above_the_conduction_band_bottom_eV": {"300 K": [-0.07, -0.01, 0.1, 0.43], "600 K": [-0.2, -0.08, 0.08, 0.42], "900 K": [-0.35, -0.17, 0.04, 0.41]}, "conductivity_mass_in_electron_masses": {"300 K": [0.45, 0.45, 0.48, 0.61], "600 K": [0.48, 0.48, 0.49, 0.61], "900 K": [0.5, 0.5, 0.52, 0.61]}, "seebeck_mass_in_electron_masses": {"300 K": [0.72, 0.72, 0.73, 0.77], "600 K": [0.74, 0.74, 0.76, 0.83], "900 K": [0.76, 0.76, 0.77, 0.86]}, "highest_power_factor_over_relaxation_time_1e10_W_per_m_K2_s": {"300 K": 5.6, "600 K": 16, "900 K": 29}, "doping_at_that_power_factor_per_cm3": {"300 K": 5e+19, "600 K": 2e+20, "900 K": 3e+20}, "seebeck_coefficient_at_that_power_factor_microvolt_per_K": {"300 K": -133, "600 K": -127, "900 K": -135}, "gap_of_these_bands_eV": 1.49}, "structure": {"cell": {"a": 13.72, "b": 4.12, "c": 6.376, "beta": 99.47}, "sites": [["Ba", "4i", 0.3552, 0, 0.7706], ["Cu", "4i", 0.1124, 0, 0.7707], ["S", "2a", 0, 0, 0], ["S", "4i", 0.3255, 0, 0.2758]], "relaxed_in": "r²SCAN+rVV10", "starting_structure": "a calculated one from the Alexandria database"}, "ground_state": {"method": "r²SCAN+rVV10", "program": "dft", "energy_above_hull_meV_per_atom": 83, "magnetic_order": "none"}, "notes_on_the_results": {"notes": ["The bands are r²SCAN's, corrected by a fit to HSE06's own levels at 53 k-points. Near the edges the fit misses a point that is left out of it by about 4 meV, on average.", "The bands have a gap of 1.49 eV, against a gap of 0.68 eV in r²SCAN with spin–orbit coupling.", "Within 0.3 eV of their bottom, the conduction bands have minima at a point near k = (1, 0.4, 0) (2 valleys). Here k is in the reciprocal axes of the conventional cell. Valleys with a barrier of under 15 meV between them count as one.", "The undoped values hang on the gap, and the coefficient above all on the assumption that electrons and holes have the same relaxation time. At 900 K they hold only for a perfect crystal, since a real one's defects can outnumber so few carriers. At 300 and 600 K the gap is too wide for the sums to give them."]}, "run_times": {"this_property": ["r²SCAN single point, 2 runs (7 atoms): 9 s (72 k-points) and 14 s (225 k-points) on 4 vCPUs (AMD EPYC).", "r²SCAN single point with band energies (7 atoms, 128 k-points, bands at 227 k-points): 13 s on 16 vCPUs (AMD EPYC).", "r²SCAN single point with band energies, 2 runs (7 atoms, 128 k-points): 12 s (bands at 29 k-points) and 12 s (bands at 15 k-points) on 4 vCPUs (AMD EPYC).", "r²SCAN+SOC single point with band energies, 8 runs (7 atoms, 120 k-points): from 11 s (bands at 12 k-points) to 37 s (bands at 128 k-points) on 16 vCPUs (Intel Xeon), summing to 3.0 min.", "Gaussian-process model of a hybrid's correction to the bands, 3 runs: 1 to 2 s each on 4 vCPUs (AMD EPYC), summing to 5 s.", "HSE06+SOC single point with band energies, 2 runs (7 atoms, 30 k-points, light settings): 2.0 min (bands at 18 k-points) and 2.3 min (bands at 23 k-points) on 16 vCPUs (Intel Xeon).", "BoltzTraP2, band interpolation and Boltzmann transport (7 atoms, 5 bands, 547 irreducible k-points): 7 s on 4 vCPUs (AMD EPYC).", "BoltzTraP2, band interpolation and search for valleys (7 atoms, 5 bands, 547 irreducible k-points): 6 s on 4 vCPUs (AMD EPYC).", "Together these used 2.1 vCPU-hours."]}}